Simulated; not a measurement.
{"formula": "Ba3Al2Ge2", "space_group": "Immm", "property": "phonon spectrum", "method": {"name": "harmonic phonons by finite displacements in r²SCAN", "program": "The DFT code for the forces and phonopy 4.13 for the interpolation, with our own scripts for the force constants and sums", "known_error": "In our tests on crystals that r²SCAN makes metals without moments, the entropy at 298 K was typically 2% from the measured one and at worst 13% too low (13 crystals), the highest optical frequency at Γ, without any longitudinal shift, typically 4% and at worst 14% (14), and the zone's boundary wasn't tested."}, "notes": ["The force constants are from frozen waves at 12 distinct wavevectors, on a superlattice that is at least 13 Å across. The softest waves were calculated again with more k-points.", "The electrons are smeared by 0.15 eV, which weakens any anomaly that comes from the Fermi surface.", "The sums over the modes are given whether or not the crystal survives to each temperature, and leave out anharmonicity, thermal expansion and the electrons' part.", "The k-points can move a metal's low modes far: in our tests a denser mesh raised one by half in one metal, and made a large imaginary one real in another.", "An instability that the Fermi surface causes between the calculated wavevectors could be missed, as could a weak one to a uniform strain.", "The Debye temperature is that of a Debye spectrum with the same mean frequency, and can lie far from the usual one, which rests on the sound waves.", "The dispersion's lines are in the reciprocal axes of the conventional cell, and run from Γ up to the wave that doubles the primitive cell. A point with * is interpolated, which is least sure for the lowest branches, and can make a real mode imaginary.", "Wavevectors q are in the reciprocal axes of the conventional cell."], "structure": {"cell": {"a": 4.348, "b": 5.165, "c": 20.018}, "sites": [["Ba", "2a", 0, 0, 0], ["Ba", "4j", 0.5, 0, 0.1839], ["Al", "4i", 0, 0, 0.4353], ["Ge", "4j", 0.5, 0, 0.3651]], "relaxed_in": "r²SCAN", "starting_structure": "a calculated one from the Materials Project"}, "values": {"has_imaginary_modes": false, "highest_frequency_cm-1": 360, "optical_frequencies_at_gamma_cm-1": [51, 57, 63, 73, 80, 83, 94, 94, 103, 108, 111, 132, 162, 183, 245, 272, 279, 360], "frequencies_at_zone_boundary_cm-1": {"q = (0, 0, 1)": [21, 32, 39, 41, 46, 65, 70, 77, 88, 89, 100, 106, 107, 111, 124, 162, 184, 244, 272, 279, 360], "q = (0, 1/2, 1/2)": [56, 56, 61, 63, 67, 68, 75, 87, 87, 90, 100, 101, 105, 107, 125, 152, 169, 243, 270, 279, 357], "q = (1/2, 1/2, 0)": [59, 65, 66, 71, 71, 73, 83, 83, 83, 97, 98, 105, 125, 126, 136, 155, 179, 225, 263, 274, 341], "q = (1/2, 0, 1/2)": [63, 63, 69, 69, 71, 83, 83, 87, 88, 90, 97, 106, 128, 130, 158, 178, 185, 221, 258, 279, 341]}, "dispersion_cm-1": {"(ζ, 0, 0)": {"ζ = 0": [0, 0, 0, 51, 57, 63, 73, 80, 83, 94, 94, 103, 108, 111, 132, 162, 183, 245, 272, 279, 360], "ζ = 1/4*": [41, 44, 61, 62, 67, 70, 79, 81, 88, 91, 91, 111, 117, 132, 134, 169, 185, 223, 268, 276, 352], "ζ = 1/2": [61, 67, 67, 69, 71, 83, 83, 87, 87, 90, 96, 107, 127, 130, 158, 178, 185, 221, 258, 279, 341], "ζ = 3/4*": [45, 54, 54, 56, 72, 72, 81, 82, 83, 90, 93, 106, 116, 133, 135, 170, 185, 224, 266, 280, 351], "ζ = 1": [21, 32, 39, 41, 46, 65, 70, 77, 88, 89, 100, 106, 107, 111, 124, 162, 184, 244, 272, 279, 360]}, "(0, ζ, 0)": {"ζ = 0": [0, 0, 0, 51, 57, 63, 73, 80, 83, 94, 94, 103, 108, 111, 132, 162, 183, 245, 272, 279, 360], "ζ = 1/4*": [37, 40, 56, 58, 61, 68, 68, 80, 83, 91, 102, 104, 105, 107, 128, 156, 177, 244, 271, 279, 358], "ζ = 1/2": [55, 56, 60, 65, 65, 67, 78, 87, 88, 92, 96, 104, 104, 107, 125, 152, 169, 243, 270, 279, 357], "ζ = 3/4*": [41, 47, 48, 54, 67, 71, 76, 79, 82, 96, 99, 100, 104, 107, 124, 158, 176, 243, 271, 279, 359], "ζ = 1": [21, 32, 39, 41, 46, 65, 70, 77, 88, 89, 100, 106, 107, 111, 124, 162, 184, 244, 272, 279, 360]}, "(0, 0, ζ)": {"ζ = 0": [0, 0, 0, 51, 57, 63, 73, 80, 83, 94, 94, 103, 108, 111, 132, 162, 183, 245, 272, 279, 360], "ζ = 1/4*": [7, 9, 15, 50, 55, 64, 73, 77, 85, 92, 96, 104, 108, 111, 131, 162, 183, 245, 272, 279, 360], "ζ = 1/2": [13, 18, 29, 46, 50, 67, 73, 75, 87, 90, 98, 105, 107, 111, 128, 162, 183, 244, 272, 279, 360], "ζ = 3/4*": [19, 26, 41, 42, 44, 68, 69, 76, 89, 89, 99, 106, 107, 111, 126, 162, 184, 244, 272, 279, 360], "ζ = 1": [21, 32, 39, 41, 46, 65, 70, 77, 88, 89, 100, 106, 107, 111, 124, 162, 184, 244, 272, 279, 360]}}, "density_of_states": {"bin_width_cm-1": 20, "percent_of_modes": [0, 2, 9, 22, 19, 10, 7, 5, 4, 2, 0, 4, 1, 9, 0, 0, 0, 5, 0]}, "mean_frequency_cm-1": 131, "mean_frequency_by_element_cm-1": {"Ba": 75, "Al": 226, "Ge": 118}, "debye_temperature_of_the_mean_frequency_K": 251, "widest_gap_cm-1": 60, "branch_groups": [{"branches": 17, "range_cm-1": [0, 185], "kinetic_energy_percent": {"Ba": 53, "Ge": 32, "Al": 15}}, {"branches": 1, "range_cm-1": [219, 245], "kinetic_energy_percent": {"Al": 78, "Ge": 21}}, {"branches": 2, "range_cm-1": [258, 281], "kinetic_energy_percent": {"Al": 85, "Ge": 14}}, {"branches": 1, "range_cm-1": [341, 360], "kinetic_energy_percent": {"Al": 97}}], "zero_point_energy_meV_per_atom": 24.3, "vibrational_free_energy_meV_per_atom": {"50 K": 23, "100 K": 17, "200 K": -9, "298 K": -47, "600 K": -205, "1000 K": -475}, "vibrational_entropy_J_per_K_mol_atoms": {"50 K": 6.8, "100 K": 17.4, "200 K": 31.9, "298 K": 41.2, "600 K": 58.3, "1000 K": 70.9}, "isochoric_heat_capacity_J_per_K_mol_atoms": {"50 K": 11.6, "100 K": 18.6, "200 K": 22.7, "298 K": 23.9, "600 K": 24.7, "1000 K": 24.8}, "isochoric_specific_heat_at_298_K_J_per_g_K": 0.273, "mean_on_site_force_constant_N_per_m": {"Ba": 50, "Al": 92, "Ge": 71}, "rms_displacement_along_one_axis_at_298_K_Å": {"Ba": 0.112, "Al": 0.107, "Ge": 0.108}, "rms_displacement_along_one_axis_at_0_K_Å": {"Ba": 0.042, "Al": 0.058, "Ge": 0.048}, "rms_displacement_by_axis_at_298_K_Å": {"Ba": {"a": 0.112, "b": 0.109, "c": 0.114}, "Al": {"a": 0.098, "b": 0.123, "c": 0.099}, "Ge": {"a": 0.092, "b": 0.125, "c": 0.105}}}, "ground_state": {"method": "r²SCAN", "program": "dft", "energy_above_hull_meV_per_atom": 0, "magnetic_order": "none"}, "notes_on_the_results": {"notes": ["The zone's boundary is listed only where a wave doubles the cell. The softest mode there has 62% of its kinetic energy on Ba, 28% on Ge and 11% on Al, and moves the atoms mostly along a."]}, "run_times": {"this_property": ["r²SCAN single point (7 atoms, 512 k-points): 31 s on 4 vCPUs (AMD EPYC).", "r²SCAN single point, 77 runs: from 18 s (7 atoms, 512 k-points) to 3.5 min (28 atoms, 128 k-points) on 16 vCPUs, summing to 96 min.", "phonopy, phonon spectrum and thermal properties from given force constants (7 atoms): 2 s on 4 vCPUs (Intel Xeon).", "phonopy, phonon density of states from given force constants (7 atoms): 1 s on 4 vCPUs (Intel Xeon).", "phonopy, phonon dispersion from given force constants (7 atoms): 2 s on 4 vCPUs (Intel Xeon).", "Together these used 26 vCPU-hours."]}}